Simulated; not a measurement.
{"molecule": "AsHMe", "what": "The cross section and rate for the ionisation of hydrido(methyl)arsenic by electrons, with its polarisability, in the gas", "formula": "CH4As", "ligands": {"Me": "methyl"}, "about": "Each species is calculated as one molecule in vacuum, in its lowest form found. Molecules are chosen to fill series, and some have never been made.", "series": ["The ions of MHMe, in the gas", "The ions of AsHX, in the gas", "The ions of AsHₙMe, in the gas", "The ions of AsH₂₋ₙMeₙ, in the gas", "The ions of AsHMeₙ, in the gas"], "method": {"structure": "The lowest form found of the neutral, a doublet, from starts that the learned potential OrbMol-v2 proposed. It was relaxed in ωB97X-D3(BJ), in PySCF.", "cross_section": "The binary-encounter-Bethe (BEB) model of Kim and Rudd (Phys. Rev. A 50, 3954), a formula with no fitted constant, on the binding and kinetic energies of Hartree–Fock orbitals from PySCF 2.15.1. Those are in def2-TZVP. The level with the largest share (96%) of the orbital that ωB97X-D3(BJ)'s ion lacks is moved to ωB97M-V's vertical ionisation energy, as is any that lies above that, and the others keep Hartree–Fock's energies, which are often too deep. The rates depend strongly on those levels, so they're rougher than the peak. It's the total over all the ions that a collision gives, but leaves out excitation followed by autoionisation. Orbitals of like energies are listed together. Atoms beyond Ne have that basis uncontracted, and SBKJC core potentials, after Huo and Kim (Chem. Phys. Lett. 319, 576). Ionisation from those cores is left out.", "on_G₀W₀'s_levels": "The same sum, on ωB97X-D3(BJ)'s orbitals in that basis, with their binding energies from PySCF's G₀W₀ (density-fitted, by analytic continuation), and with no level moved. Each estimates a band of the photoelectron spectrum, without spin–orbit coupling, though beyond about 20 eV a real band often breaks up into satellites. Levels that DFT puts deeper than 40 eV only keep DFT's energies, and are marked so. A level's make-up is Löwdin's, in the free atoms' orbitals. Each spin has levels of its own, which only roughly stand for the ion's multiplets.", "dipole_and_polarisability": "ωB97M-V without its VV10 term, in PySCF, with all electrons in x2c-TZVPPall and diffuse functions. The polarisability is the electronic part alone, from the dipole in small static fields."}, "checks_against_measurements": ["On 13 measured peak cross sections of main-group molecules (etchants, CO2 and halides of Si, Ga, Ge and Sn), BEB on Hartree–Fock's levels is off by a mean of 1.54 Å² (20.6%), and it misses the limits that were set beforehand (20% in values, 50% in their differences, and 85% of those with the right sign). Its mean signed error is -9.8%, and its largest is 3.71 Å². Its differences between related molecules are 38% off, and 10 of the 11 that are clearly not zero have the right sign. On those 13, BEB on G₀W₀'s levels is off by 22.7%, and misses the limits too. On 7 more (alcohols, oxides of nitrogen and C2H2), which are too few to judge, the two are off by 12.5% and 20.6%, or 16.1% and 19.5% with a rough value for SiMe4.", "The rates, and the cross sections away from the peak, aren't checked.", "On 240 measured photoelectron bands up to 20 eV, of 50 small closed-shell molecules with no metal (matched in order), G₀W₀ is off by a mean of 0.24 eV (1.6%) and at most 1.0 eV, which passes the limit of 3% that was set beforehand. On 58 measured first bands of closed shells, many with heavy atoms, G₀W₀ is off by a mean of 0.15 eV (1.3%) and at most 0.5 eV, which passes the limit of 3% that was set beforehand. Radicals' aren't checked.", "On 16 measured polarisabilities (of hydrides, halides, three metallocenes and OsO4), ωB97M-V is off by a mean of 0.31 Å³ (3.6%), which passes the limit of 6% that was set beforehand, as do its trends. It had no case like this one, so this counts as unchecked."], "vertical_ionisation_energy_eV": {"ωB97M-V": 8.51, "PBE0-D3(BJ)": 8.64, "r²SCAN-D4": 8.77, "B2GP-PLYP-D3(BJ)": 8.56, "CCSD(T)": 8.57}, "Hartree–Fock_orbitals_[binding_eV,kinetic_eV,electrons]": [[9.1, 14.5, 1, "moved to the ionisation energy"], [10.1, 17.2, 1], [10.6, 18.0, 1], [12.5, 20.7, 2], [15.4, 25.1, 2], [15.6, 24.6, 2], [19.7, 14.6, 1], [21.3, 16.0, 1], [26.3, 29.1, 2], [305.6, 435.9, 2]], "BEB_cross_section_Å²": {"10 eV": 0.225, "12 eV": 0.795, "15 eV": 1.84, "20 eV": 3.63, "30 eV": 5.95, "50 eV": 7.47, "70 eV": 7.54, "100 eV": 7.04, "200 eV": 5.26, "500 eV": 2.94, "1000 eV": 1.75}, "its_peak": {"eV": 61, "Å²": 7.59}, "BEB_rate_coefficient_for_Maxwellian_electrons_m³_per_s": {"kT = 2 eV": {"value": 3.9e-16, "with_the_methods'_highest_and_lowest_ionisation_energies": [3.5e-16, 3.9e-16]}, "kT = 3 eV": {"value": 2.6e-15, "with_the_methods'_highest_and_lowest_ionisation_energies": [2.4e-15, 2.6e-15]}, "kT = 5 eV": {"value": 1.4e-14, "with_the_methods'_highest_and_lowest_ionisation_energies": [1.4e-14, 1.4e-14]}, "kT = 10 eV": {"value": 6.3e-14, "with_the_methods'_highest_and_lowest_ionisation_energies": [6.1e-14, 6.3e-14]}}, "on_G₀W₀'s_levels": {"G₀W₀_levels_[binding_eV,kinetic_eV,electrons,make-up]": [[8.7, 14.7, 1, "95% As 4p"], [10.1, 18.0, 1, "56% As 4p"], [10.5, 18.5, 1, "55% As 4p"], [12.1, 21.5, 1, "32% H 1s, 32% As 4p"], [12.2, 21.3, 1, "34% As 4p, 32% H 1s"], [14.7, 25.2, 3, "58% C 2p, 35% H 1s"], [14.8, 24.3, 1, "55% C 2p, 34% H 1s"], [18.3, 15.9, 1, "51% As 4s, 24% H 1s"], [19.2, 17.4, 1, "51% As 4s, 24% H 1s"], [23.1, 28.6, 2, "45% C 2s, 33% H 1s"], [279.6, 435.5, 2, "99% C 1s", "DFT's"]], "BEB_cross_section_Å²": {"10 eV": 0.19, "12 eV": 0.753, "15 eV": 1.88, "20 eV": 3.83, "30 eV": 6.33, "50 eV": 7.9, "70 eV": 7.96, "100 eV": 7.41, "200 eV": 5.52, "500 eV": 3.08, "1000 eV": 1.83}, "its_peak": {"eV": 60, "Å²": 8.02}, "BEB_rate_coefficient_for_Maxwellian_electrons_m³_per_s": {"kT = 2 eV": 3.8e-16, "kT = 3 eV": 2.6e-15, "kT = 5 eV": 1.5e-14, "kT = 10 eV": 6.6e-14}, "agreement": "Its first level, at 8.67 eV, is 2% above ωB97M-V's vertical ionisation energy without its spin–orbit shift. Its peak is 6% above that on Hartree–Fock's levels, and its rate at kT = 3 eV is 1% above theirs."}, "in_ωB97M-V": {"dipole_moment_D": 0.91, "mean_polarisability_Å³": 7.05}, "atoms_in_ωB97X-D3(BJ)_Å": "As 0.000 0.000 0.000; H 1.504 -0.077 0.231; C -0.461 -0.512 1.837; H -0.057 0.212 2.547; H -0.051 -1.495 2.074; H -1.546 -0.544 1.940", "run_times": ["ωB97X-D3(BJ) relaxations of a neutral species, with its vibrations, and its single points in four functionals and with spin–orbit coupling, and its ions at that structure, its Hartree–Fock orbitals and its dipole in small fields, in PySCF (6 atoms): 206 s on 4 vCPUs (AMD EPYC).", "ωB97X-D3(BJ) single points of a neutral and its cation, with the neutral's Hartree–Fock orbitals and G0W0 levels, in PySCF (6 atoms): 27 s on 4 vCPUs (AMD EPYC)."]}